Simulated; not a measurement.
{"formula": "CsBiMn2I8", "space_group": "R-3", "property": "orbital make-up of the electronic states", "method": {"name": "r²SCAN+U+rVV10 (U = 1.7 eV on Mn), with Löwdin's projections of the states", "program": "our DFT code", "known_error": "In our tests on eleven compounds of Cr to Ni, VASP's U, which acts on other orbitals than our DFT code's, gave the d states 1 to 9 points more of the valence edge, in one made the lowest empty state another band's, and moved the d states' centre up by up to 0.4 eV and the anion's p down by up to 0.6 in the five where those were compared, while another choice of orbitals often changes a share by 10 to 60% of itself."}, "notes": ["Our DFT code projects the states on free atoms' orbitals, made orthogonal by Löwdin's method, and our own script averages over energy, so counts and shares are approximate.", "A shell's centre is the mean energy of the middle 80% of its filled states, over all its element's atoms, and its marks are the means around their 10% and 90% points. Its count includes its share of the bonds, so a formally empty shell has one too.", "Energies are from the valence-band top, and states are counted down to −12 eV, or −17 for Cs 5p, Bi 6s, Bi 6p and I 5p. A shell may have gaps between its marks, so its centre is a mean and needn't be a level. Weight in a distant band can pull a mark far out, and the centre too.", "The U lowers the filled states of the shell that it acts on and raises the empty ones, so these figures depend on its size.", "The shares of the highest filled and the lowest empty state are means over any states that are degenerate with them. Those within 0.3 eV can differ, since a flatter band nearby can outweigh that state.", "The rest of the states lies in shells that aren't named, such as most elements' outer s, or in no orbital, as between the atoms. Most metals' empty p shells aren't projected on, so their neighbours' counts and shares take in part of that weight.", "The empty d shell of Cs isn't projected on, so the other atoms' shares take in part of that weight.", "These states are calculated without spin–orbit coupling, which would split Bi 6p, Cs 5p and I 5p.", "The remaining notes are on the crystal's structure and ground state.", "In our tests on five chlorides and bromides, the gap in r²SCAN with a U was up to 1.5 eV too narrow.", "With spin–orbit coupling a gap in r²SCAN+U+rVV10 is usually too narrow, so it needn't be nearer the real one than the gap without.", "r²SCAN+U+rVV10 can choose the wrong magnetic order, or give one to a crystal that really has none."], "values": {"filled_shells": {"Cs 5p": {"electrons_per_atom": 6.0, "centre_eV": -7.67, "lower_mark_eV": -7.7, "upper_mark_eV": -7.6}, "Bi 6s": {"electrons_per_atom": 2.0, "centre_eV": -10.7, "lower_mark_eV": -13.1, "upper_mark_eV": -4.8}, "Bi 6p": {"electrons_per_atom": 2.3, "centre_eV": null, "lower_mark_eV": null, "upper_mark_eV": -2.2}, "Mn 3d": {"electrons_per_atom": 5.3, "centre_eV": -3.79, "lower_mark_eV": -4.3, "upper_mark_eV": -1.6}, "I 5p": {"electrons_per_atom": 5.5, "centre_eV": -1.65, "lower_mark_eV": -3.6, "upper_mark_eV": -0.4}}, "shares_within_0.3_eV_of_the_valence_band_top_percent": {"I 5p": 94, "Mn 3d": 4, "the rest": 2}, "shares_within_0.3_eV_of_the_conduction_band_bottom_percent": {"Bi 6p": 50, "I 5p": 27, "Mn 3d": 10, "the rest": 14}, "shares_of_the_highest_filled_state_percent": {"I 5p": 95, "Mn 3d": 4, "the rest": 1}, "shares_of_the_lowest_empty_state_percent": {"Bi 6p": 52, "I 5p": 25, "Mn 3d": 7, "the rest": 16}}, "structure": {"cell": {"a": 7.425, "c": 31.707}, "sites": [["Cs", "3a", 0, 0, 0], ["Bi", "3b", 0, 0, 0.5], ["Mn", "6c", 0, 0, 0.25], ["I", "6c", 0, 0, 0.333], ["I", "18f", 0.0078, 0.3152, 0.1106]], "relaxed_in": "r²SCAN+U+rVV10 (U = 1.7 eV on Mn)", "starting_structure": "a calculated one from the Alexandria database"}, "ground_state": {"method": "r²SCAN+U+rVV10", "program": "our DFT code", "energy_above_hull_meV_per_atom": 71, "magnetic_order": "antiferromagnetic"}, "notes_on_the_results": {"notes": ["Part of Bi 6p lies far down, among the s bands, which pull its lower mark down to −10.5 eV, and can pull its centre too, which comes out at −4.09 eV, so neither is given as a value.", "The highest energy at which Cs 5p holds most of the states is −7.60 eV, and the next band begins 3.25 eV above that."]}, "run_times": {"this_property": ["Our DFT code, r²SCAN+U+rVV10 single point with density of states (12 atoms, 4×4×4 k-mesh, 9×9×9 k-mesh for the density of states, spin-polarised): 6.0 min on 16 vCPUs (Intel Xeon)."]}}